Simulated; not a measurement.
{"formula": "AgGa5Te8", "space_group": "C2", "property": "relaxed structure and formation energy", "method": {"name": "r²SCAN+rVV10", "program": "dft", "known_error": "On compounds with a large volume per atom in our tests, it missed measured formation enthalpies by 0.06 eV per atom and volumes by 1.7% on average. Its competing phases and elements may have used any of our builds. Put on one zero, their energies agreed within 0.13 meV per atom in nine of ten, but about one magnetic run in fifty ended in another state."}, "notes": ["A learned potential took the relaxation's first steps, and DFT finished it. No distortion of lower symmetry was looked for, except any that an order of spins or orbitals brings, so the crystal may be unstable against one.", "The values with spin–orbit coupling rest on a further run, with no atom moved. All the others leave it out.", "The hull is built from a list of measured and predicted phases of these elements, in the same method. Most of those were relaxed by a learned potential and then loosely by DFT, which in a few left the potential's cell as it was.", "In our tests the cohesive energies of 22 transition metals missed by 0.4 eV per atom on average, and a compound carries its elements' errors in proportion.", "A label such as Ga1 counts that element's sites, in the structure's order.", "The formation energy is relative to fcc Ag, α-Ga and trigonal Te.", "Its two gaps alone don't show whether spin–orbit coupling has inverted the bands.", "r²SCAN+rVV10 puts Cu's and Ag's filled d levels too high, so such a compound's gap is typically 0.6 to 1.1 eV too narrow, and can close.", "With spin–orbit coupling a gap in r²SCAN+rVV10 is usually too narrow, unless the bands are inverted, so it needn't be nearer the real one than the gap without."], "caution": "Some of these results are doubtful; see the notes after them.", "values": {"formation_energy_eV_per_atom": -0.359, "energy_above_hull_meV_per_atom": 0, "cohesive_energy_eV_per_atom": 3.1, "band_gap_eV": 0.34, "gap_is_direct": true, "least_direct_gap_eV": 0.34, "density_g_per_cm3": 5.71, "volume_Å3_per_atom": 30.69, "magnetic_order": "none", "formation_energy_with_spin_orbit_eV_per_atom": -0.352, "band_gap_with_spin_orbit_eV": 0.18, "least_direct_gap_with_spin_orbit_eV": 0.18, "dimensions_of_bonding": 3, "is_polar": true, "nearest_neighbours_Å": {"Ga–Te": 2.57, "Ag–Te": 2.73}, "neighbours": {"Ag": "4 Te (2 at 2.73 and 2 at 2.74 Å) [AgTe₄ tetrahedron, angles 103 to 114°]", "Ga1, Ga3 and Ga4": "4 Te at 2.58 to 2.72 Å [GaTe₄ tetrahedron, angles 102 to 118°]", "Ga2": "4 Te (2 at 2.57 and 2 at 2.68 Å) [GaTe₄ tetrahedron, angles 101 to 113°]", "Te1 and Te3": "3 Ga at 2.66 to 2.72 Å", "Te2 and Te4": "2 Ga at 2.57 to 2.60 Å and 1 Ag at 2.73 to 2.74 Å"}, "lowest_mixture_of_other_formulas": [{"formula": "Ga2Te3", "space_group": "Cc", "share_of_atoms": 0.714, "formation_energy_eV_per_atom": -0.382, "structure_is_from": "the Materials Project"}, {"formula": "AgGaTe2", "space_group": "I-42d", "share_of_atoms": 0.286, "formation_energy_eV_per_atom": -0.301, "structure_is_from": "the Materials Project"}], "energy_above_that_mixture_meV_per_atom": 0}, "structure": {"cell": {"a": 8.497, "b": 11.877, "c": 8.516, "beta": 90.36}, "sites": [["Ag", "2a", 0, 0, 0], ["Ga", "2a", 0, 0.4835, 0], ["Ga", "2b", 0, 0.01, 0.5], ["Ga", "2b", 0, 0.4949, 0.5], ["Ga", "4c", 0.2358, 0.2465, 0.2515], ["Te", "4c", 0.0073, 0.6277, 0.2477], ["Te", "4c", 0.0265, 0.1368, 0.7435], ["Te", "4c", 0.2435, 0.8669, 0.4822], ["Te", "4c", 0.2477, 0.3569, 0.9876]], "relaxed_in": "r²SCAN+rVV10", "before_relaxation": {"source": "a guess, made by putting other elements into another crystal's structure, and relaxing or resizing it with learned potentials", "space_group": "C2", "cell": {"a": 8.565, "b": 11.986, "c": 8.588, "beta": 90.3}, "sites": [["Ag", "2a", 0, 0, 0], ["Ga", "2a", 0, 0.4865, 0], ["Ga", "2b", 0, 0.0111, 0.5], ["Ga", "2b", 0, 0.4985, 0.5], ["Ga", "4c", 0.2378, 0.2488, 0.25], ["Te", "4c", 0.0077, 0.6295, 0.2474], ["Te", "4c", 0.022, 0.1373, 0.7432], ["Te", "4c", 0.2445, 0.8702, 0.4863], ["Te", "4c", 0.246, 0.3589, 0.9873]]}}, "notes_on_the_results": {"notes": ["With a gap as narrow as this crystal's, r²SCAN+rVV10 can put the wrong valley lowest, as it does in Ge.", "Through its 4 Te, Ag shares corners with 8 Ga. Through their 4 Te, Ga1, Ga2 and Ga4 each share corners with 2 Ag and 6 Ga (Ga–Te–Ga 102 to 110°). Through its 4 Te, Ga3 shares corners with 8 Ga (Ga–Te–Ga 102 to 106°).", "An estimate puts this formula's other structure higher. It rests on a stored DFT result in the DFT code's r²SCAN, shifted by a fit to the scale of the DFT code's r²SCAN+rVV10. Only the shift depends on a structure that a learned potential relaxed. The nearest is in space group P-42m, and is estimated to lie about 5 meV per atom higher.", "The relaxed crystal is itself among the listed phases, one built by analogy with a form of AgIn₅Te₈.", "No moments survive from a start with parallel spins.", "The band gap is direct, at Γ."]}, "run_times": {"relaxation_and_ground_state": ["The learned potential PET-MAD, first guess at the structure, which DFT may not use (14 atoms): 13 s on 4 vCPUs (AMD EPYC).", "r²SCAN+rVV10 single point, 3 runs (14 atoms): from 22 s (30 k-points) to 87 s (3×3×3 k-mesh, spin-polarised) on 4 vCPUs (AMD EPYC), summing to 2.2 min.", "r²SCAN+rVV10 single point, 3 runs (14 atoms): from 15 s (30 k-points, spin-polarised, light settings) to 20 s (128 k-points) on 16 vCPUs (AMD EPYC), summing to 52 s.", "r²SCAN+rVV10 relaxation (14 atoms, 48 k-points, 6 steps): 20 s on 16 vCPUs (AMD EPYC).", "r²SCAN+rVV10 single point with band energies, 3 runs (14 atoms, 63 k-points): from 12 s (bands at 5 k-points) to 40 s (bands at 113 k-points) on 16 vCPUs (AMD EPYC), summing to 68 s.", "r²SCAN+rVV10+SOC single point with band energies, 2 runs (14 atoms, 30 k-points): 34 s (bands at 10 k-points) and 58 s (with a search for the band edges over many further k-points) on 16 vCPUs (AMD EPYC).", "Together these used 72 vCPU-minutes."]}}